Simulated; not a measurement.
{"formula": "TlIn2NpO8", "space_group": "Cmmm", "property": "spin–orbit splittings at the band edges", "method": {"name": "r²SCAN with spin–orbit coupling", "program": "dft", "known_error": "In our tests on 11 semiconductors with no atom heavier than tellurium, r²SCAN's split-off energies were typically 5% under the measured ones (in Carrier and Wei, arXiv:cond-mat/0403409), while its gaps are usually too narrow, and its spin splittings have had only one test against measurement (Sakano et al., arXiv:1205.3005)."}, "notes": ["The bands, and so the gap, were made self-consistent with spin–orbit coupling, with no atom moved.", "The crystal has an inversion, which with time reversal keeps every level twofold, so no band's spins are split.", "Coordinates of k are in the reciprocal axes of the conventional cell.", "The remaining notes are on the crystal's structure and ground state.", "The ground state's two gaps alone don't show whether spin–orbit coupling has inverted the bands.", "Where empty 5f levels set the gap, that in r²SCAN can be far narrower than a hybrid functional's, and we haven't tested it against measurement.", "With spin–orbit coupling a gap in r²SCAN is usually too narrow, unless the bands are inverted, so it needn't be nearer the real one than the gap without."], "structure": {"cell": {"a": 6.789, "b": 7.071, "c": 6.829}, "sites": [["Tl", "2a", 0, 0, 0], ["In", "4l", 0, 0.5, 0.2473], ["Np", "2d", 0, 0, 0.5], ["O", "4g", 0.3058, 0, 0], ["O", "4h", 0.3003, 0, 0.5], ["O", "8n", 0, 0.1936, 0.2857]], "relaxed_in": "r²SCAN", "starting_structure": "a calculated one from the Alexandria database"}, "values": {"r²SCAN_gap_without_the_coupling_eV": 0.98, "r²SCAN_gap_with_the_coupling_eV": 0.62, "valence_top_at": "zone-boundary point k = (0, 0, 0.5)", "conduction_bottom_at": "Γ", "valence_spin_splitting_meV": 0, "valence_spin_splitting_coefficient_α_eV_Å": 0, "conduction_spin_splitting_meV": 0, "conduction_spin_splitting_coefficient_α_eV_Å": 0}, "ground_state": {"method": "r²SCAN", "program": "dft", "energy_above_hull_meV_per_atom": 64, "magnetic_order": "none"}, "notes_on_the_results": {"notes": ["Without the coupling, the valence edge at the zone-boundary point k = (0, 0, 0.5) has three levels within 381 meV. With it, the second pair of levels there lies 253 meV lower than the first, and the third 767 meV lower. The closest fit to one threefold level has a split-off energy of 572 meV. That doesn't count as a value, since levels so far apart may be unrelated, and fit by chance.", "Without the coupling, the conduction edge isn't a threefold level that lies clear of the other bands, so it gets no split-off energy."]}, "run_times": {"this_property": ["r²SCAN+SOC single point with band energies (12 atoms, 96 k-points, with a search for the band edges over many further k-points): 44 s on 16 vCPUs (AMD EPYC)."]}}